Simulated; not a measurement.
{"property": "energy of a planar fault in a random alloy", "host": "Ir", "host_structure": "fcc", "alloy": "Ir(1−x)Rh(x) at x = 0.5", "fault": "intrinsic stacking fault on (1 1 1)", "series": ["The intrinsic stacking fault on (1 1 1) in fcc Ir(1−x)Rh(x)"], "definition": "The energy is the excess over the same cell before it slips, for each unit of area. It's the mean over six planes, each slipped in turn, with no atoms changing places, and so with no segregation. The alloy is taken as random, in the host's structure, and needn't be stable so.", "method": "r²SCAN, with plane waves and PAW, in a leaning periodic cell of 72 atoms with no vacuum, and one fault in its 13 Å. The cell is a special quasirandom one of our own making, with as many guests in each plane, annealed so that their pairs, and the changes in those on slipping, are near a random alloy's. Its volume and atoms were relaxed. After each slip the atoms and the cell's height relaxed again. The plane waves faded out smoothly about a cutoff of 570 eV, with Gaussian smearing of 0.2 eV, and energies are taken to zero width. It was relaxed on 3×3×2 k-points, and its energy is on 6×6×4. The DFT code's search for lower electronic states ran on each final structure, on the coarser mesh, and included magnetic ones. PBEsol and RPBE repeated every slip as single points on r²SCAN's structures, at 360 and 360 eV. The structures were scaled by 0.996 for PBEsol and 1.011 for RPBE, which brings the pure host to that functional's own volume. There is no spin–orbit coupling, and no vibration or temperature. r²SCAN took 3 such cells, from different seeds, and the energy is their mean. The other methods took the first alone, and add r²SCAN's change from that to the mean. The details below are the first's.", "known_errors": "The changes from the pure host missed their check against six measured alloys, of Cu, Ag, Ni and Ge. All fell, as measured, but five fell too far, and the median error was 91% (19 mJ/m²). In Cu that can take the energy below zero, where the measured ones stay positive. The one semiconductor was GeSi, whose measured change is within its own error. Real alloys needn't be random. Denser k-meshes moved three metallic alloys' energies by about 2 mJ/m² or less, which is up to a third of a small one. Six pure metals in this short cell were within 3 mJ/m² of their own records, which is 16% for Ag. Dilute cells from different seeds can be alike, and then understate the error. ", "fault_energy_mJ_per_m2": {"r2SCAN": 325, "PBEsol": 294, "RPBE": 266}, "agreement": "The methods agree on the sign. They span 59, or 20% of their mean size.", "by_cell_r2SCAN_mJ_per_m2": [325, 324, 325], "by_slip_mJ_per_m2": {"r2SCAN": [311, 316, 328, 333, 333, 329], "PBEsol": [282, 286, 297, 302, 301, 298], "RPBE": [255, 259, 269, 274, 273, 270]}, "standard_deviation_of_single_slips_r2SCAN_mJ_per_m2": 9.1, "at_the_fault_r2SCAN": {"on_the_coarser_mesh_mJ_per_m2": 235, "expansion_along_the_normal_ang": -0.01, "bonds_across_a_plane": {"Ir–Ir": {"count": 9.0, "mean_ang": 2.712}, "Ir–Rh": {"count": 18.0, "mean_ang": 2.716}, "Rh–Rh": {"count": 9.0, "mean_ang": 2.724}}}, "before_the_slip_r2SCAN": {"a_ang": 3.823, "a_over_the_host's": 0.9942, "bonds_in_the_cell": {"Ir–Ir": {"count": 107.0, "mean_ang": 2.701}, "Ir–Rh": {"count": 218.0, "mean_ang": 2.703}, "Rh–Rh": {"count": 107.0, "mean_ang": 2.707}}, "mean_bader_charges_e": {"Rh": 0.07, "Ir": -0.07}, "cell_ang": [[8.11, -4.682, 0.0], [0.0, 9.364, 0.0], [0.0, 0.0, 13.243]], "atoms_ang": ["Rh 1.353 0.782 1.104", "Rh 2.701 3.120 1.105", "Ir 4.048 0.779 1.109", "Rh 5.406 3.117 1.102", "Rh 6.753 0.781 1.104", "Rh 0.010 7.797 1.094", "Ir 1.363 5.456 1.102", "Ir 2.701 -1.566 1.109", "Ir 4.058 5.456 1.099", "Ir 5.403 -1.550 1.102", "Rh 6.757 -3.901 1.102", "Ir -0.006 3.131 1.109", "Ir 2.713 1.559 3.308", "Rh 4.051 3.912 3.308", "Rh 5.402 1.554 3.312", "Rh 6.759 3.899 3.323", "Rh -0.008 6.238 3.318", "Rh 1.357 -0.772 3.306", "Rh 2.699 6.246 3.302", "Ir 4.054 -0.772 3.307", "Ir 5.408 -3.122 3.317", "Ir 6.757 -0.798 3.306", "Ir 0.011 1.560 3.312", "Ir 1.350 3.903 3.316", "Ir -0.007 -0.010 5.524", "Rh 1.354 2.341 5.513", "Rh 2.706 0.003 5.517", "Rh 4.063 2.348 5.522", "Rh 5.410 0.008 5.520", "Ir 6.762 2.352 5.511", "Ir -0.005 4.690 5.519", "Rh 1.340 7.017 5.525", "Ir 2.700 4.686 5.525", "Rh 4.055 -2.350 5.505", "Ir 5.410 4.683 5.517", "Ir 6.761 -2.345 5.520", "Ir 1.348 0.782 7.728", "Ir 2.698 3.108 7.727", "Ir 4.045 0.782 7.730", "Rh 5.408 3.114 7.715", "Rh 6.763 0.788 7.722", "Rh 0.004 7.808 7.725", "Ir 1.366 5.455 7.725", "Rh 2.700 -1.558 7.730", "Rh 4.051 5.447 7.725", "Rh 5.409 -1.553 7.733", "Ir 6.750 -3.897 7.722", "Ir -0.004 3.132 7.721", "Ir 2.712 1.553 9.920", "Rh 4.049 3.902 9.941", "Rh 5.404 1.546 9.934", "Rh 6.754 3.903 9.931", "Rh 0.004 6.244 9.926", "Ir 1.354 -0.775 9.942", "Ir 2.697 6.254 9.936", "Ir 4.060 -0.774 9.927", "Ir 5.402 -3.123 9.929", "Ir 6.758 -0.790 9.938", "Rh 0.001 1.558 9.933", "Rh 1.360 3.906 9.925", "Ir -0.008 -0.013 12.133", "Rh 1.349 2.343 12.142", "Rh 2.704 -0.002 12.140", "Rh 4.057 2.342 12.137", "Ir 5.410 0.006 12.136", "Rh 6.754 2.350 12.142", "Rh -0.003 4.687 12.142", "Ir 1.344 7.022 12.137", "Ir 2.706 4.691 12.139", "Rh 4.059 -2.349 12.144", "Ir 5.411 4.680 12.141", "Ir 6.763 -2.343 12.135"]}, "run_times": ["r²SCAN relaxation of the perfect crystal, in the DFT code (1 atoms): 14 s on 8 vCPUs (AMD EPYC).", "r²SCAN relaxation and single point of the perfect alloy, in the DFT code, 3 runs (72 atoms): 1,077 to 1,250 s each on 16 vCPUs (AMD EPYC).", "r²SCAN relaxation and single point of the alloy, slipped on one plane, in the DFT code, 18 runs (72 atoms): 816 to 1,481 s each on 16 vCPUs (AMD EPYC).", "PBEsol search for the perfect crystal's volume, in the DFT code (1 atoms): 5 s on 8 vCPUs (AMD EPYC).", "PBEsol single points on r²SCAN's structures, in the DFT code, 7 runs (72 atoms): 205 to 285 s each on 16 vCPUs (AMD EPYC).", "RPBE search for the perfect crystal's volume, in the DFT code (1 atoms): 4 s on 8 vCPUs (AMD EPYC).", "RPBE single points on r²SCAN's structures, in the DFT code, 7 runs (72 atoms): 214 to 413 s each on 16 vCPUs (AMD EPYC)."]}